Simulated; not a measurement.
{"formula": "TiVP2", "space_group": "P-3m1", "property": "magnetic moments under pressure", "method": {"name": "r²SCAN, from cells of slightly less and more volume with the shape and atoms relaxed, at 0 K", "program": "dft", "known_error": "In our tests of r²SCAN on three strongly magnetic metals, the net moment's fall with pressure was within 12% of the measured one in two of them, but three times too small in YFe₂, and in 29 crystals whose d ln m/d ln V was 1 or more, another meta-GGA found no magnetic order in half, and typically differed by a factor of two in the rest."}, "notes": ["The remaining notes are on the crystal's structure and ground state.", "r²SCAN can give a metal moments that are too large, or that the real one lacks, and can choose the wrong order."], "caution": "The crystal's structure or ground state is in some doubt; see the notes after the results.", "structure": {"cell": {"a": 3.41, "c": 6.005}, "sites": [["Ti", "1a", 0, 0, 0], ["V", "1b", 0, 0, 0.5], ["P", "2d", "1/3", "2/3", 0.2548]], "relaxed_in": "r²SCAN", "starting_structure": "a calculated one from the Alexandria database"}, "values": {"log_moment_slope_with_log_volume": 1.97, "hydrostatic_bulk_modulus_GPa": 121}, "ground_state": {"method": "r²SCAN", "program": "dft", "energy_above_hull_meV_per_atom": 46, "magnetic_order": "antiferromagnetic"}, "notes_on_the_results": {"notes": ["With 2% less and more volume (steps of 0.02 in ln V), and the shape and atoms relaxed, in the same magnetic order, the pressure changes by +2.51 and −2.34 GPa, which is a bulk modulus of 121 GPa. Each 1% of volume changes a by 0.46% and c by 0.09%.", "The integral of the spin density's size, which is 0.48 μB per atom, changes by −4.02% when squeezed and by +3.84% when stretched, so d ln m/d ln V is 1.97.", "The remaining notes are on the crystal's structure and ground state.", "In its magnetic order, a distortion strains the crystal by up to 0.2%, which is averaged out in the structure that is given."]}, "run_times": {"this_property": ["r²SCAN relaxation in a fixed cell, 7 runs (8 atoms, 800 k-points, spin-polarised): from 14 s (2 steps) to 66 s (3 steps) on 16 vCPUs, summing to 3.6 min."]}}